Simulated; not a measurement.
{"formula": "Ca3GaAs3", "space_group": "Pnma", "property": "Seebeck coefficient against doping and temperature", "of": {"carriers": "holes"}, "method": {"name": "Boltzmann equation at a constant relaxation time, on r²SCAN's bands with spin–orbit coupling", "program": "The DFT code and BoltzTraP2 26.3.1", "known_error": "In our tests on 18 doped crystals with gaps under 1 eV in r²SCAN, it missed 76 measured coefficients by 24 μV/K in the median, and nine in ten by under 100. Our checks add no k-points between the lines that a note describes, so a value can occasionally be off by several times what they show, above all where many bands cross near an edge, as in a supercell."}, "notes": ["Each mass is that of one parabolic band with as many holes and the same conductivity or Seebeck coefficient. Those are of the holes alone, and count the undoped crystal's own among them.", "The values without an axis are for grains of all orientations side by side.", "While one sign of carrier conducts, the coefficient depends on how the relaxation time changes with energy, and not on its length. The second set of values has scattering in proportion to the density of states, which in doped crystals missed measurements by more, nearly always falling short, and sometimes had the wrong sign.", "Doping only moves the Fermi level in the static crystal's bands, which is crude at 10²¹ per cm³. Phonon drag and polarons are left out, and whether the crystal can be so doped or so heated isn't calculated."], "caution": "Some of these results are doubtful; see the notes after them.", "values": {"net_doping_per_cm3": [1e+18, 1e+19, 1e+20, 1e+21], "seebeck_coefficient_microvolt_per_K": {"300 K": [381, 198, 85, 13], "600 K": [500, 314, 155, 46], "900 K": [11, 363, 208, 79]}, "seebeck_coefficient_with_scattering_by_density_of_states_microvolt_per_K": {"300 K": [308, 126, 21, -23], "600 K": [410, 221, 67, -19], "900 K": [77, 273, 112, -6]}, "seebeck_coefficient_by_axis_microvolt_per_K": {"a": {"300 K": [406, 223, 101, -8], "600 K": [524, 337, 165, 17], "900 K": [101, 375, 205, 43]}, "b": {"300 K": [375, 191, 73, 34], "600 K": [485, 303, 148, 71], "900 K": [-108, 350, 212, 104]}, "c": {"300 K": [381, 201, 100, -27], "600 K": [516, 324, 161, 2], "900 K": [452, 382, 200, 34]}}, "conductivity_over_relaxation_time_1e18_per_ohm_m_s": {"300 K": [0.066, 0.61, 4.3, 20], "600 K": [0.048, 0.47, 3.9, 20], "900 K": [0.11, 0.37, 3.2, 18]}, "conductivity_over_relaxation_time_by_axis_1e18_per_ohm_m_s": {"a": {"300 K": [0.029, 0.29, 2.6, 11], "600 K": [0.026, 0.26, 2.4, 11], "900 K": [0.058, 0.22, 2.0, 9.9]}, "b": {"300 K": [0.12, 1.1, 7.0, 37], "600 K": [0.084, 0.8, 6.2, 36], "900 K": [0.22, 0.63, 5.3, 34]}, "c": {"300 K": [0.046, 0.42, 3.2, 13], "600 K": [0.035, 0.34, 3.0, 12], "900 K": [0.048, 0.27, 2.4, 11]}}, "undoped_seebeck_coefficient_microvolt_per_K": {"300 K": -226, "600 K": -232, "900 K": -220}, "undoped_seebeck_coefficient_with_scattering_by_density_of_states_microvolt_per_K": {"300 K": 418, "600 K": 8, "900 K": -125}, "undoped_seebeck_coefficient_by_axis_microvolt_per_K": {"a": {"300 K": -366, "600 K": -189, "900 K": -129}, "b": {"300 K": -371, "600 K": -352, "900 K": -318}, "c": {"300 K": 801, "600 K": 498, "900 K": 376}}, "undoped_conductivity_over_relaxation_time_1e18_per_ohm_m_s": {"300 K": 3.2e-06, "600 K": 0.0069, "900 K": 0.12}, "undoped_conductivity_over_relaxation_time_by_axis_1e18_per_ohm_m_s": {"a": {"300 K": 1.6e-06, "600 K": 0.0036, "900 K": 0.058}, "b": {"300 K": 6.8e-06, "600 K": 0.015, "900 K": 0.26}, "c": {"300 K": 1.2e-06, "600 K": 0.0022, "900 K": 0.034}}, "undoped_carriers_of_each_sign_per_cm3": {"300 K": 20000000000000.0, "600 K": 5.2e+16, "900 K": 1e+18}, "fermi_level_below_the_valence_band_top_eV": {"300 K": [-0.05, 0.02, 0.13, 0.38], "600 K": [-0.17, -0.05, 0.1, 0.36], "900 K": [-0.29, -0.14, 0.05, 0.34]}, "conductivity_mass_in_electron_masses": {"300 K": [0.42, 0.46, 0.66, 1.4], "600 K": [0.59, 0.6, 0.73, 1.4], "900 K": [0.76, 0.78, 0.87, 1.5]}, "seebeck_mass_in_electron_masses": {"300 K": [0.42, 0.44, 0.65, 0.43], "600 K": [0.56, 0.57, 0.69, 0.78], "900 K": [0.67, 0.68, 0.74, 0.92]}, "highest_power_factor_over_relaxation_time_1e10_W_per_m_K2_s": {"300 K": 3.6, "600 K": 9.6, "900 K": 16}, "doping_at_that_power_factor_per_cm3": {"300 K": 2e+20, "600 K": 2e+20, "900 K": 2e+20}, "seebeck_coefficient_at_that_power_factor_microvolt_per_K": {"300 K": 69, "600 K": 126, "900 K": 150}, "with_a_coefficient_of_at_least_100_microvolt_per_K": {"highest_power_factor_over_relaxation_time_1e10_W_per_m_K2_s": {"300 K": 2.8}, "doping_at_that_power_factor_per_cm3": {"300 K": 6e+19}, "seebeck_coefficient_at_that_power_factor_microvolt_per_K": {"300 K": 101}}, "gap_of_these_bands_eV": 0.68}, "structure": {"cell": {"a": 12.216, "b": 4.192, "c": 13.42}, "sites": [["Ca", "4c", 0.0647, 0.25, 0.1084], ["Ca", "4c", 0.2733, 0.25, 0.2847], ["Ca", "4c", 0.3526, 0.25, 0.9991], ["Ga", "4c", 0.0625, 0.25, 0.7025], ["As", "4c", 0.0421, 0.25, 0.3506], ["As", "4c", 0.1057, 0.25, 0.8864], ["As", "4c", 0.2483, 0.25, 0.6225]], "relaxed_in": "r²SCAN", "starting_structure": "a calculated one from the Materials Project"}, "ground_state": {"method": "r²SCAN", "program": "dft", "energy_above_hull_meV_per_atom": 0, "magnetic_order": "none"}, "notes_on_the_results": {"notes": ["The undoped crystal's own electrons and holes change the coefficient by 10 μV/K or more up to 10¹⁹ per cm³ at 900 K, and the second set's often at heavier doping and lower temperature too. Those values hang on the gap, and on giving electrons and holes the same relaxation time. r²SCAN usually makes a gap too narrow. HSE06 gives these bands a gap of 0.95 eV.", "The bands have a gap of 0.68 eV, against a gap of 0.74 eV without spin–orbit coupling.", "The sums count the calculated bands' states within 1.2 eV of the band edges, with BoltzTraP2's limit on the Fermi function's argument (fd._FD_XMAX) set to 60. For the second set, our script finds the mean squared velocity at each energy in bins of 0.005 meV, on up to eight randomly shifted k-meshes.", "BoltzTraP2 interpolated the bands from 214 k-points that symmetry leaves distinct, and misses further points near the edges by about 1 meV. The crystal's lattice planes lie up to 13.4 Å apart, so each k-point near a band edge was put on a line of 12 across the zone, at right angles to those planes. As a check, the sums were repeated with lines of half as many, and with a Fourier series that is smoother from one line to the next, each time with other random shifts. That changes the given tables of Seebeck coefficients and conductivities by 3% or less, with a coefficient's size taken as at least 86 μV/K and at most 500.", "The undoped values hang on the gap, and the coefficient above all on the assumption that electrons and holes have the same relaxation time. At 300 and 600 K the two sets disagree even in its sign, so the bands alone don't settle it. At 300 and 600 K they hold only for a perfect crystal, since a real one's defects can outnumber so few carriers.", "The highest power factor is sought among the dopings of 10¹⁷ to 10²¹ per cm³ that give the coefficient the carriers' own sign, and leave the Fermi level within 0.5 eV of the gap. At 300 K its coefficient is under 100 μV/K in size, so the carriers' own conduction of heat would leave a poor thermoelectric.", "The remaining notes are on the crystal's structure and ground state.", "At its size, the gap in r²SCAN is typically 20 to 40% too narrow, by our tests, and can be under half the real one."]}, "run_times": {"this_property": ["r²SCAN+SOC single point with band energies, 3 runs (28 atoms, 32 k-points): from 2.4 min (bands at 20 k-points) to 8.4 min (bands at 96 k-points) on 16 vCPUs (Intel Xeon), summing to 14 min.", "r²SCAN+SOC single point with band energies (28 atoms, 32 k-points, bands at 69 k-points): 9.9 min on 16 vCPUs (Intel Xeon).", "BoltzTraP2, band interpolation and Boltzmann transport, 3 runs (28 atoms, 20 bands): from 9 s (214 irreducible k-points) to 10 s (178 irreducible k-points) on 4 vCPUs (AMD EPYC), summing to 28 s.", "Together these used 6.4 vCPU-hours."]}}